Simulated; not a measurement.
{"material": "Mo₂B on AlGaN₂(000-1)", "family": "contacts to nitride semiconductors", "design": {"semiconductor": "AlGaN2", "face": "(000-1)", "contact": "Mo2B"}, "name": "Mo₂B on AlGaN₂(000-1)", "semiconductor": "AlGaN2", "semiconductor_face": "(000-1)", "contact": "Mo2B", "contact_structure": "relaxed from COD 1511240", "contact_space_group": "I4/mcm", "spin": "none, so any magnetic order is left out", "terminating_element": null, "segregated_element": null, "method": "Periodic cells of alternating semiconductor and contact, each with two interfaces and its own orientation of the contact, which takes the strain. The learned potential PET-MAD chose each cell's endings and arrangement. Our DFT code then relaxed all but the semiconductor's middle in r²SCAN (PAW, 480 eV). A barrier joins r²SCAN's Fermi level to the bulk's HSE06 band edges through the electrostatic potential in that middle, with spin–orbit coupling in the valence edge. It is the named face's, and the interface energy is the mean of that face's and the opposite one's. The interface energy is against the bulk semiconductor and the strained contact, whose strain energy is the learned potential's, at the chemical potentials given, which are in the middle of any range that is left free, and against the pure element for any added atoms. That with no reservoir has each cell at the potentials that favour it least, of those that the two crystals allow with the difference between the two mixed elements held as given. A relaxation has settled once its forces are under 0.12 eV/Å and the next step promises under 0.03 eV, or once they are under 0.35 eV/Å and two steps have gained under 0.03 eV.", "check_against_measurements": {"summary": "This method failed its comparison with measurements on such contacts. Against published electron barriers of 13 contacts on GaN and AlN, it was 1.16 eV off (root mean square), though studies of n-type and p-type layers differ by more than that among themselves. Within one study, the difference between two contacts was 1.00 eV off, which is worse than the 0.42 eV of predicting none. AlGaN₂, BN, most compounds and interface energies are unchecked. That comparison came before the search was made to favour stoichiometric faces, and a rerun of most of its cases was still worse than predicting none. The calculated gaps of GaN and AlN are 3.15 and 5.61 eV, against a measured 3.43 (Liu et al., MRS Proceedings) and 6.02 (Physical Review B 82, 075208, 2010). So these values are this method's, and aren't known to be a real contact's.", "properties": {}}, "notes": ["across this face the ordered alloy is a stack of pure planes, and each face is tried with only three of its four endings, so which parent compound's layer the contact meets, and a surplus of up to a plane, needn't be a preference", "on this polar face the barrier is rough, as the potential's slope in the semiconductor's middle is followed in a straight line to the face", "every interface is clean and at 0 K; the search lets the outer 3 to 4 Å of each crystal mix, which for a reactive metal can take up most or all of the contact, as that may be only 11 Å thick", "the search is short and can miss the lowest arrangement, and the barriers have no image lowering or band bending", "the k-mesh is shifted to leave out the zone's centre, so states at a band's very edge aren't sampled; a negative barrier means that the Fermi level lies in the band, and its size is rough", "VASP supplied the band edges' small steps from the k-mesh to the true extrema, and the spin–orbit shift", "the two mixed elements' chemical potentials differ as the energies of formation of AlN and GaN do, or as nearly as the contact allows", "in choosing the cells, any more or less N than a stoichiometric face has was priced at whichever end of the semiconductor's range of chemical potentials favours it least", "AlGaN₂ is an ordered crystal, which stands for the alloy with equal parts", "the search could add or remove outer atoms, so the element that meets the contact needn't be the one that usually ends this face"], "caution": "Some of these results are doubtful; see the notes after them.", "electron_barrier_eV": 1.34, "hole_barrier_eV": 2.85, "hse06_band_gap_eV": 4.18, "interface_energy_J_per_m2": 2.13, "interface_energy_with_no_reservoir_J_per_m2": 2.66, "values_are": "means over the cells", "cells_without_a_result": 0, "barrier_standard_error_eV": 0.33, "barrier_standard_error_is": "from these cells' scatter", "chemical_potentials_against_the_elements_eV": {"Al": -2.6, "Ga": -0.65, "N": -0.65, "Mo": -0.25, "B": -0.49}, "cells": [{"contact_face": "(301)", "contact_strains_percent": [2.9, -1.6], "area_angstrom2": 42.8, "formula": "Al20B17Ga20Mo30N43", "electron_barrier_eV": 0.82, "hole_barrier_eV": 3.37, "interface_energy_J_per_m2": 2.18, "rough_electron_barrier_at_the_opposite_face_eV": 2.11, "k_mesh": [6, 4, 1], "largest_force_eV_per_angstrom": 0.075, "relaxation_settled": true, "thickest_mixed_layer_angstrom": 0.0, "contact_atoms": 47, "contact_atoms_over_3.6_angstrom_from_the_semiconductors": 25, "structure_from_the_learned_potential": {"lattice_angstrom": [[4.718, 2.724, 0.0], [-6.291, 5.448, 0.0], [4.282, -1.747, 34.522]], "species": ["B", "Mo", "Mo", "B", "Mo", "Mo", "B", "Mo", "Mo", "B", "Mo", "Mo", "B", "N", "N", "N", "N", "Ga", "Ga", "Ga", "Ga", "N", "N", "N", "Ga", "N", "Al", "Al", "Al", "Al", "Al", "N", "N", "N", "N", "N", "Ga", "Ga", "Ga", "Ga", "Ga", "N", "N", "N", "N", "N", "Al", "Al", "Al", "Al", "Al", "N", "N", "N", "N", "N", "Ga", "Ga", "Ga", "Ga", "Ga", "N", "N", "N", "N", "N", "Al", "Al", "Al", "Al", "Al", "N", "N", "N", "N", "N", "Ga", "Ga", "Ga", "Ga", "Ga", "N", "N", "N", "N", "N", "Al", "Al", "Al", "Al", "Al", "N", "N", "N", "N", "N", "B", "B", "Mo", "Mo", "B", "Mo", "Mo", "B", "Mo", "Mo", "B", "Mo", "Mo", "B", "Mo", "Mo", "B", "Mo", "Mo", "B", "Mo", "Mo", "B", "Mo", "Mo", "B", "Mo", "Mo", "B", "Mo", "Mo", "B", "Mo", "Mo"], "cartesian_positions_angstrom": [[4.22, 2.94, -13.314], [-4.447, 5.086, -13.013], [0.937, 5.114, -12.919], [-1.436, 1.826, -12.664], [-1.814, 6.156, -12.182], [2.383, 2.524, -12.026], [-2.806, 4.167, -11.561], [-0.472, 3.588, -11.276], [0.191, 0.823, -11.212], [-3.707, 5.81, -10.88], [-2.475, 2.032, -10.594], [0.023, 6.45, -10.34], [-2.399, 7.129, -10.185], [3.246, 2.96, -9.91], [-4.654, 5.743, -9.76], [0.333, 4.462, -9.725], [-1.566, 2.71, -7.396], [0.021, 3.701, -7.938], [-4.706, 6.306, -7.91], [3.161, 3.555, -7.924], [-3.178, 3.644, -7.94], [1.552, 2.699, -7.321], [0.002, -0.006, -7.244], [-3.099, 5.445, -7.27], [-1.566, 6.378, -8.025], [-0.017, 5.487, -7.207], [-3.126, 5.45, -5.369], [-1.572, 2.719, -5.407], [-0.005, 5.464, -5.34], [0.001, -0.005, -5.364], [1.566, 2.715, -5.392], [-4.712, 6.353, -4.82], [-3.129, 3.63, -4.818], [-1.574, 6.362, -4.786], [3.135, 3.634, -4.835], [-0.006, 3.624, -4.833], [-4.718, 6.356, -2.846], [-3.145, 3.632, -2.846], [-1.573, 6.356, -2.846], [3.145, 3.632, -2.846], [0.0, 3.632, -2.846], [-3.145, 5.448, -2.178], [-1.573, 2.724, -2.178], [0.0, 5.448, -2.178], [0.0, 0.0, -2.178], [1.573, 2.724, -2.178], [-3.145, 5.448, -0.286], [-1.573, 2.724, -0.286], [0.0, 5.448, -0.286], [0.0, 0.0, -0.286], [1.573, 2.724, -0.286], [-4.718, 6.356, 0.286], [-3.145, 3.632, 0.286], [-1.573, 6.356, 0.286], [3.145, 3.632, 0.286], [0.0, 3.632, 0.286], [-4.718, 6.356, 2.252], [-3.145, 3.632, 2.252], [-1.573, 6.356, 2.252], [3.145, 3.632, 2.252], [0.0, 3.632, 2.252], [-3.145, 5.448, 2.919], [-1.573, 2.724, 2.919], [0.0, 5.448, 2.919], [0.0, 0.0, 2.919], [1.573, 2.724, 2.919], [-3.143, 5.444, 4.799], [-1.571, 2.727, 4.801], [0.004, 5.442, 4.8], [-0.001, 0.002, 4.801], [1.571, 2.731, 4.8], [-4.715, 6.362, 5.378], [-3.146, 3.625, 5.405], [-1.567, 6.35, 5.383], [3.141, 3.64, 5.396], [-0.003, 3.63, 5.422], [1.575, 0.924, 7.31], [-1.559, 6.345, 7.317], [3.135, 3.654, 7.338], [-3.147, 3.616, 7.351], [-0.005, 3.628, 7.381], [-1.574, 8.175, 7.956], [-3.15, 5.448, 7.99], [1.587, 2.723, 8.052], [-0.001, 5.445, 8.076], [-1.582, 2.732, 8.107], [4.698, 2.723, 9.791], [-3.15, 5.465, 9.823], [1.66, 2.709, 9.919], [0.002, 5.468, 9.955], [-1.628, 2.737, 9.998], [-1.627, 6.391, 10.418], [-4.775, 6.329, 10.489], [3.206, 3.595, 10.555], [0.058, 3.591, 10.544], [-3.174, 3.703, 10.606], [-1.567, 6.426, 11.926], [0.503, 3.948, 11.962], [-0.051, 1.682, 12.157], [-4.319, 4.974, 12.21], [-0.349, 5.546, 12.736], [-2.845, 2.793, 12.903], [2.502, 2.873, 12.947], [-1.552, 7.711, 13.278], [-2.41, 5.539, 13.844], [-0.267, 3.732, 13.958], [-1.236, 1.717, 14.294], [1.152, 1.211, 14.599], [0.17, 6.619, 14.758], [-2.222, 3.374, 15.066], [3.736, 2.29, 15.449], [1.619, 4.018, 15.651], [-3.522, 5.691, 16.025], [-0.505, 2.406, 16.457], [-1.182, 5.094, 16.404], [1.844, 1.843, 16.749], [-3.28, 3.527, 17.21], [-5.41, 5.247, 17.32], [0.488, 4.182, 17.784], [-2.795, 6.384, 18.151], [2.826, 3.595, 18.096], [-0.452, 5.792, 18.496], [0.724, 2.014, 18.914], [-1.402, 3.739, 19.068], [-1.797, 8.124, 19.486], [1.209, 4.887, 19.891], [-4.179, 4.826, 19.793], [-1.16, 1.569, 20.203], [-1.542, 5.968, 20.672], [2.59, 2.237, 20.752]]}, "structure_relaxed_in_r2scan": {"lattice_angstrom": [[4.718, 2.724, 0.0], [-6.291, 5.448, 0.0], [4.32, -1.878, 34.538]], "species": ["B", "Mo", "Mo", "B", "Mo", "Mo", "B", "Mo", "Mo", "B", "Mo", "Mo", "B", "N", "N", "N", "N", "Ga", "Ga", "Ga", "Ga", "N", "N", "N", "Ga", "N", "Al", "Al", "Al", "Al", "Al", "N", "N", "N", "N", "N", "Ga", "Ga", "Ga", "Ga", "Ga", "N", "N", "N", "N", "N", "Al", "Al", "Al", "Al", "Al", "N", "N", "N", "N", "N", "Ga", "Ga", "Ga", "Ga", "Ga", "N", "N", "N", "N", "N", "Al", "Al", "Al", "Al", "Al", "N", "N", "N", "N", "N", "Ga", "Ga", "Ga", "Ga", "Ga", "N", "N", "N", "N", "N", "Al", "Al", "Al", "Al", "Al", "N", "N", "N", "N", "N", "B", "B", "Mo", "Mo", "B", "Mo", "Mo", "B", "Mo", "Mo", "B", "Mo", "Mo", "B", "Mo", "Mo", "B", "Mo", "Mo", "B", "Mo", "Mo", "B", "Mo", "Mo", "B", "Mo", "Mo", "B", "Mo", "Mo", "B", "Mo", "Mo"], "cartesian_positions_angstrom": [[4.139, 2.953, -13.37], [-4.503, 5.106, -13.019], [0.862, 5.154, -12.924], [-1.498, 1.841, -12.69], [-1.934, 6.166, -12.188], [2.297, 2.538, -12.054], [-2.834, 4.185, -11.54], [-0.498, 3.582, -11.281], [0.135, 0.839, -11.255], [-3.729, 5.82, -10.857], [-2.551, 2.028, -10.619], [-0.022, 6.471, -10.373], [-2.419, 7.142, -10.173], [3.235, 2.979, -9.888], [-4.698, 5.791, -9.782], [0.272, 4.473, -9.733], [-1.574, 2.71, -7.381], [0.007, 3.71, -7.933], [-4.71, 6.309, -7.914], [3.166, 3.563, -7.936], [-3.203, 3.643, -8.015], [1.55, 2.707, -7.318], [0.004, 0.001, -7.229], [-3.105, 5.449, -7.273], [-1.554, 6.38, -8.016], [-0.018, 5.477, -7.178], [-3.13, 5.446, -5.388], [-1.582, 2.723, -5.425], [-0.005, 5.463, -5.339], [-0.002, -0.004, -5.366], [1.562, 2.718, -5.402], [-4.713, 6.355, -4.804], [-3.132, 3.633, -4.797], [-1.578, 6.362, -4.772], [3.132, 3.636, -4.817], [-0.009, 3.622, -4.811], [-4.718, 6.356, -2.846], [-3.145, 3.632, -2.846], [-1.573, 6.356, -2.846], [3.145, 3.632, -2.846], [0.0, 3.632, -2.846], [-3.145, 5.448, -2.178], [-1.573, 2.724, -2.178], [0.0, 5.448, -2.178], [0.0, 0.0, -2.178], [1.573, 2.724, -2.178], [-3.145, 5.448, -0.286], [-1.573, 2.724, -0.286], [0.0, 5.448, -0.286], [0.0, 0.0, -0.286], [1.573, 2.724, -0.286], [-4.718, 6.356, 0.286], [-3.145, 3.632, 0.286], [-1.573, 6.356, 0.286], [3.145, 3.632, 0.286], [0.0, 3.632, 0.286], [-4.718, 6.356, 2.252], [-3.145, 3.632, 2.252], [-1.573, 6.356, 2.252], [3.145, 3.632, 2.252], [0.0, 3.632, 2.252], [-3.145, 5.448, 2.919], [-1.573, 2.724, 2.919], [0.0, 5.448, 2.919], [0.0, 0.0, 2.919], [1.573, 2.724, 2.919], [-3.146, 5.443, 4.804], [-1.572, 2.725, 4.808], [0.001, 5.441, 4.807], [-0.003, 0.002, 4.808], [1.569, 2.729, 4.808], [-4.716, 6.361, 5.373], [-3.146, 3.625, 5.395], [-1.571, 6.35, 5.374], [3.139, 3.639, 5.391], [-0.004, 3.63, 5.413], [1.573, 0.92, 7.319], [-1.564, 6.344, 7.32], [3.133, 3.652, 7.349], [-3.146, 3.617, 7.352], [-0.004, 3.626, 7.384], [-1.576, 8.17, 7.939], [-3.152, 5.445, 7.971], [1.583, 2.718, 8.033], [-0.002, 5.448, 8.043], [-1.581, 2.733, 8.082], [4.695, 2.726, 9.798], [-3.158, 5.461, 9.833], [1.652, 2.702, 9.933], [0.005, 5.472, 9.943], [-1.621, 2.741, 10.002], [-1.627, 6.385, 10.389], [-4.774, 6.318, 10.462], [3.206, 3.611, 10.507], [0.058, 3.62, 10.496], [-3.179, 3.694, 10.569], [-1.591, 6.406, 11.907], [0.477, 3.888, 11.944], [-0.054, 1.584, 12.242], [-4.321, 4.921, 12.218], [-0.384, 5.516, 12.729], [-2.865, 2.726, 12.938], [2.444, 2.842, 12.956], [-1.586, 7.684, 13.283], [-2.439, 5.514, 13.812], [-0.313, 3.692, 13.947], [-1.284, 1.663, 14.335], [1.107, 1.156, 14.624], [0.156, 6.591, 14.758], [-2.257, 3.304, 15.077], [3.669, 2.217, 15.438], [1.578, 3.949, 15.668], [-3.559, 5.631, 16.031], [-0.547, 2.336, 16.463], [-1.236, 5.034, 16.411], [1.796, 1.8, 16.781], [-3.325, 3.428, 17.22], [-5.42, 5.187, 17.333], [0.443, 4.088, 17.775], [-2.838, 6.3, 18.141], [2.804, 3.518, 18.11], [-0.488, 5.71, 18.506], [0.682, 1.908, 18.927], [-1.433, 3.657, 19.066], [-1.833, 8.022, 19.486], [1.185, 4.773, 19.875], [-4.218, 4.72, 19.796], [-1.201, 1.486, 20.215], [-1.576, 5.844, 20.663], [2.58, 2.136, 20.771]]}}, {"contact_face": "(101)", "contact_strains_percent": [0.6, -1.6], "area_angstrom2": 60.0, "formula": "Al28B25Ga28Mo48N63", "electron_barrier_eV": 1.94, "hole_barrier_eV": 2.24, "interface_energy_J_per_m2": 1.93, "rough_electron_barrier_at_the_opposite_face_eV": 1.56, "k_mesh": [6, 2, 1], "largest_force_eV_per_angstrom": 0.103, "relaxation_settled": true, "thickest_mixed_layer_angstrom": 0.1, "contact_atoms": 73, "contact_atoms_over_3.6_angstrom_from_the_semiconductors": 45, "structure_from_the_learned_potential": {"lattice_angstrom": [[4.718, 2.724, 0.0], [-7.864, 8.172, 0.0], [-1.534, -1.795, 36.322]], "species": ["Mo", "Mo", "Mo", "B", "B", "B", "Mo", "Mo", "Mo", "Mo", "Mo", "Mo", "B", "Mo", "Mo", "Mo", "N", "N", "B", "B", "N", "N", "N", "N", "N", "Ga", "Ga", "Ga", "Ga", "Ga", "Ga", "N", "N", "N", "Ga", "N", "N", "N", "N", "Al", "Al", "Al", "Al", "Al", "Al", "Al", "N", "N", "N", "N", "N", "N", "N", "Ga", "Ga", "Ga", "Ga", "Ga", "Ga", "Ga", "N", "N", "N", "N", "N", "N", "N", "Al", "Al", "Al", "Al", "Al", "Al", "Al", "N", "N", "N", "N", "N", "N", "N", "Ga", "Ga", "Ga", "Ga", "Ga", "Ga", "Ga", "N", "N", "N", "N", "N", "N", "N", "Al", "Al", "Al", "Al", "Al", "Al", "Al", "N", "N", "N", "N", "N", "N", "N", "Ga", "Ga", "Ga", "Ga", "Ga", "Ga", "Ga", "N", "N", "N", "N", "N", "N", "N", "Al", "Al", "Al", "Al", "Al", "Al", "Al", "N", "N", "N", "N", "N", "N", "N", "B", "Mo", "Mo", "Mo", "Mo", "Mo", "B", "Mo", "B", "B", "Mo", "Mo", "Mo", "B", "B", "B", "Mo", "Mo", "Mo", "Mo", "Mo", "Mo", "B", "B", "B", "Mo", "Mo", "Mo", "Mo", "Mo", "Mo", "B", "B", "B", "Mo", "Mo", "Mo", "Mo", "Mo", "Mo", "B", "B", "B", "Mo", "Mo", "Mo", "Mo", "Mo", "Mo", "B", "B", "B", "Mo", "Mo", "Mo"], "cartesian_positions_angstrom": [[-4.631, 5.335, -13.137], [-4.169, 9.821, -13.068], [-0.494, 3.478, -13.075], [-0.752, 5.961, -12.918], [-4.947, 7.606, -12.813], [3.4, 3.948, -12.633], [1.049, 0.863, -12.485], [-2.667, 7.381, -12.59], [1.502, 5.466, -12.44], [-2.154, 5.047, -11.423], [-6.376, 6.652, -11.254], [1.823, 2.968, -11.126], [0.006, 4.452, -10.946], [-4.555, 8.609, -10.832], [-0.199, 6.867, -10.818], [-1.204, 2.514, -10.77], [-6.54, 8.995, -10.119], [-2.975, 3.607, -10.187], [-3.34, 6.681, -10.389], [0.04, 0.062, -9.977], [-4.695, 6.391, -9.901], [-2.029, 6.462, -9.817], [0.34, 3.612, -9.804], [3.465, 3.438, -9.765], [-3.022, 9.505, -9.709], [0.04, 3.641, -7.921], [-4.75, 6.338, -7.952], [-1.636, 6.338, -7.926], [3.165, 3.616, -7.862], [-3.112, 9.097, -7.828], [-3.145, 3.622, -8.056], [-1.579, 2.743, -7.332], [-0.002, 5.469, -7.349], [-4.72, 8.174, -7.306], [1.576, 0.924, -7.882], [-1.572, 8.148, -7.257], [-3.188, 5.401, -7.302], [1.59, 2.714, -7.257], [4.753, 2.75, -7.196], [-4.716, 8.166, -5.372], [-3.156, 5.429, -5.394], [-1.567, 8.16, -5.363], [-1.582, 2.738, -5.397], [0.001, 5.455, -5.41], [0.012, 0.01, -5.324], [1.578, 2.725, -5.354], [-6.275, 9.085, -4.799], [-4.717, 6.353, -4.82], [-3.145, 9.075, -4.815], [-3.153, 3.624, -4.824], [-1.578, 6.34, -4.83], [3.146, 3.646, -4.816], [-0.004, 3.636, -4.839], [-6.291, 9.08, -2.846], [-4.718, 6.356, -2.846], [-3.145, 9.08, -2.846], [-3.145, 3.632, -2.846], [-1.573, 6.356, -2.846], [3.145, 3.632, -2.846], [0.0, 3.632, -2.846], [-4.718, 8.172, -2.178], [-3.145, 5.448, -2.178], [-1.573, 8.172, -2.178], [-1.573, 2.724, -2.178], [0.0, 5.448, -2.178], [0.0, 0.0, -2.178], [1.573, 2.724, -2.178], [-4.718, 8.172, -0.286], [-3.145, 5.448, -0.286], [-1.573, 8.172, -0.286], [-1.573, 2.724, -0.286], [0.0, 5.448, -0.286], [0.0, 0.0, -0.286], [1.573, 2.724, -0.286], [-6.291, 9.08, 0.286], [-4.718, 6.356, 0.286], [-3.145, 9.08, 0.286], [-3.145, 3.632, 0.286], [-1.573, 6.356, 0.286], [3.145, 3.632, 0.286], [0.0, 3.632, 0.286], [-6.291, 9.08, 2.252], [-4.718, 6.356, 2.252], [-3.145, 9.08, 2.252], [-3.145, 3.632, 2.252], [-1.573, 6.356, 2.252], [3.145, 3.632, 2.252], [0.0, 3.632, 2.252], [-4.718, 8.172, 2.919], [-3.145, 5.448, 2.919], [-1.573, 8.172, 2.919], [-1.573, 2.724, 2.919], [0.0, 5.448, 2.919], [0.0, 0.0, 2.919], [1.573, 2.724, 2.919], [-4.714, 8.176, 4.81], [-3.144, 5.447, 4.802], [-1.57, 8.173, 4.813], [-1.577, 2.726, 4.812], [0.0, 5.452, 4.807], [0.005, -0.004, 4.801], [1.572, 2.722, 4.806], [-6.293, 9.077, 5.391], [-4.709, 6.357, 5.39], [-3.141, 9.08, 5.397], [-3.153, 3.64, 5.408], [-1.577, 6.351, 5.395], [3.15, 3.626, 5.376], [-0.002, 3.637, 5.384], [3.162, 3.611, 7.32], [-0.012, 3.639, 7.331], [-4.688, 6.371, 7.339], [-1.584, 6.348, 7.345], [-6.3, 9.07, 7.348], [-3.135, 9.084, 7.358], [-3.166, 3.652, 7.375], [-1.588, 2.706, 7.97], [-1.535, 8.166, 7.987], [1.569, 2.734, 7.982], [-4.719, 8.182, 8.014], [-0.026, 5.447, 8.046], [-3.144, 10.889, 8.061], [-3.143, 5.468, 8.105], [-1.475, 8.222, 9.836], [-1.606, 2.64, 9.824], [1.6, 2.738, 9.837], [-4.689, 8.204, 9.901], [-0.05, 5.472, 9.925], [-3.132, 10.836, 9.983], [-3.16, 5.512, 10.03], [-0.067, 3.586, 10.374], [-3.15, 3.601, 10.416], [-3.071, 8.987, 10.436], [1.583, 0.95, 10.465], [3.145, 3.598, 10.506], [-4.736, 6.454, 10.577], [-1.553, 6.424, 10.656], [-0.225, 3.423, 11.845], [-2.524, 7.866, 12.298], [1.214, 1.519, 12.407], [-2.967, 3.496, 12.426], [3.282, 3.666, 12.718], [-5.088, 7.066, 12.782], [1.024, 3.91, 12.918], [-1.011, 5.501, 12.864], [-2.673, 10.168, 12.901], [-3.199, 5.652, 13.02], [-4.4, 9.403, 14.108], [-0.698, 3.056, 14.172], [-0.175, 7.589, 14.204], [-2.064, 9.097, 14.234], [1.652, 2.811, 14.288], [-2.55, 4.607, 14.405], [-6.994, 8.67, 14.762], [1.391, 5.06, 14.82], [-2.812, 6.911, 14.827], [-5.166, 7.076, 15.947], [3.239, 3.431, 15.935], [-0.956, 5.271, 15.976], [-1.148, 7.547, 16.444], [-5.356, 9.357, 16.407], [-1.672, 3.002, 16.413], [-3.059, 9.083, 16.495], [0.629, 2.71, 16.529], [-3.568, 4.539, 16.567], [-2.825, 6.738, 17.826], [-7.02, 8.536, 17.836], [1.382, 4.894, 17.826], [-0.52, 6.433, 17.946], [-4.715, 8.253, 17.923], [-1.037, 1.885, 17.923], [-5.436, 6.003, 18.402], [2.962, 2.357, 18.41], [-1.225, 4.164, 18.404], [-3.083, 8.927, 19.579], [0.597, 2.54, 19.594], [-3.592, 4.382, 19.572], [-3.797, 6.687, 20.006], [-0.136, 0.303, 20.082], [0.408, 4.851, 20.002], [-5.701, 8.19, 20.17], [2.7, 4.528, 20.165], [-1.494, 6.349, 20.153], [-5.424, 5.818, 21.397], [2.931, 2.178, 21.503], [-1.213, 3.985, 21.401], [-3.091, 5.48, 21.619], [-2.606, 10.034, 21.639], [1.066, 3.669, 21.646], [-3.368, 7.802, 22.011], [0.304, 1.438, 22.097], [0.839, 5.972, 21.992]]}, "structure_relaxed_in_r2scan": {"lattice_angstrom": [[4.718, 2.724, 0.0], [-7.864, 8.172, 0.0], [-1.564, -1.753, 36.309]], "species": ["Mo", "Mo", "Mo", "B", "B", "B", "Mo", "Mo", "Mo", "Mo", "Mo", "Mo", "B", "Mo", "Mo", "Mo", "N", "N", "B", "B", "N", "N", "N", "N", "N", "Ga", "Ga", "Ga", "Ga", "Ga", "Ga", "N", "N", "N", "Ga", "N", "N", "N", "N", "Al", "Al", "Al", "Al", "Al", "Al", "Al", "N", "N", "N", "N", "N", "N", "N", "Ga", "Ga", "Ga", "Ga", "Ga", "Ga", "Ga", "N", "N", "N", "N", "N", "N", "N", "Al", "Al", "Al", "Al", "Al", "Al", "Al", "N", "N", "N", "N", "N", "N", "N", "Ga", "Ga", "Ga", "Ga", "Ga", "Ga", "Ga", "N", "N", "N", "N", "N", "N", "N", "Al", "Al", "Al", "Al", "Al", "Al", "Al", "N", "N", "N", "N", "N", "N", "N", "Ga", "Ga", "Ga", "Ga", "Ga", "Ga", "Ga", "N", "N", "N", "N", "N", "N", "N", "Al", "Al", "Al", "Al", "Al", "Al", "Al", "N", "N", "N", "N", "N", "N", "N", "B", "Mo", "Mo", "Mo", "Mo", "Mo", "B", "Mo", "B", "B", "Mo", "Mo", "Mo", "B", "B", "B", "Mo", "Mo", "Mo", "Mo", "Mo", "Mo", "B", "B", "B", "Mo", "Mo", "Mo", "Mo", "Mo", "Mo", "B", "B", "B", "Mo", "Mo", "Mo", "Mo", "Mo", "Mo", "B", "B", "B", "Mo", "Mo", "Mo", "Mo", "Mo", "Mo", "B", "B", "B", "Mo", "Mo", "Mo"], "cartesian_positions_angstrom": [[-4.669, 5.258, -13.173], [-4.17, 9.768, -13.06], [-0.489, 3.436, -13.109], [-0.763, 5.854, -12.92], [-4.959, 7.529, -12.827], [3.393, 3.89, -12.667], [1.009, 0.801, -12.456], [-2.66, 7.291, -12.619], [1.492, 5.426, -12.508], [-2.15, 5.002, -11.406], [-6.408, 6.579, -11.272], [1.795, 2.928, -11.161], [-0.009, 4.433, -10.93], [-4.574, 8.58, -10.874], [-0.205, 6.868, -10.848], [-1.246, 2.471, -10.834], [-6.511, 9.037, -10.054], [-2.981, 3.569, -10.116], [-3.341, 6.642, -10.404], [0.038, 0.086, -9.979], [-4.7, 6.351, -9.904], [-2.026, 6.465, -9.799], [0.316, 3.593, -9.813], [3.462, 3.457, -9.751], [-3.045, 9.51, -9.738], [0.036, 3.638, -7.931], [-4.748, 6.336, -7.957], [-1.638, 6.336, -7.92], [3.167, 3.622, -7.868], [-3.116, 9.106, -7.857], [-3.147, 3.619, -8.07], [-1.578, 2.746, -7.313], [-0.006, 5.467, -7.332], [-4.718, 8.176, -7.308], [1.577, 0.926, -7.948], [-1.577, 8.155, -7.254], [-3.191, 5.401, -7.284], [1.59, 2.713, -7.256], [4.76, 2.751, -7.198], [-4.719, 8.171, -5.387], [-3.158, 5.43, -5.393], [-1.572, 8.165, -5.37], [-1.58, 2.738, -5.401], [0.001, 5.456, -5.412], [0.014, 0.012, -5.337], [1.577, 2.723, -5.366], [-6.275, 9.085, -4.79], [-4.719, 6.357, -4.81], [-3.147, 9.078, -4.805], [-3.152, 3.626, -4.809], [-1.579, 6.344, -4.819], [3.146, 3.645, -4.806], [-0.002, 3.638, -4.824], [-6.291, 9.08, -2.846], [-4.718, 6.356, -2.846], [-3.145, 9.08, -2.846], [-3.145, 3.632, -2.846], [-1.573, 6.356, -2.846], [3.145, 3.632, -2.846], [0.0, 3.632, -2.846], [-4.718, 8.172, -2.178], [-3.145, 5.448, -2.178], [-1.573, 8.172, -2.178], [-1.573, 2.724, -2.178], [0.0, 5.448, -2.178], [0.0, 0.0, -2.178], [1.573, 2.724, -2.178], [-4.718, 8.172, -0.286], [-3.145, 5.448, -0.286], [-1.573, 8.172, -0.286], [-1.573, 2.724, -0.286], [0.0, 5.448, -0.286], [0.0, 0.0, -0.286], [1.573, 2.724, -0.286], [-6.291, 9.08, 0.286], [-4.718, 6.356, 0.286], [-3.145, 9.08, 0.286], [-3.145, 3.632, 0.286], [-1.573, 6.356, 0.286], [3.145, 3.632, 0.286], [0.0, 3.632, 0.286], [-6.291, 9.08, 2.252], [-4.718, 6.356, 2.252], [-3.145, 9.08, 2.252], [-3.145, 3.632, 2.252], [-1.573, 6.356, 2.252], [3.145, 3.632, 2.252], [0.0, 3.632, 2.252], [-4.718, 8.172, 2.919], [-3.145, 5.448, 2.919], [-1.573, 8.172, 2.919], [-1.573, 2.724, 2.919], [0.0, 5.448, 2.919], [0.0, 0.0, 2.919], [1.573, 2.724, 2.919], [-4.711, 8.179, 4.818], [-3.142, 5.451, 4.808], [-1.567, 8.178, 4.819], [-1.572, 2.729, 4.817], [0.003, 5.455, 4.814], [0.009, -0.001, 4.809], [1.576, 2.724, 4.814], [-6.289, 9.081, 5.387], [-4.705, 6.362, 5.386], [-3.136, 9.084, 5.394], [-3.146, 3.644, 5.396], [-1.574, 6.358, 5.384], [3.156, 3.631, 5.367], [0.003, 3.64, 5.378], [3.172, 3.616, 7.32], [0.0, 3.646, 7.337], [-4.68, 6.378, 7.348], [-1.578, 6.358, 7.343], [-6.294, 9.076, 7.357], [-3.128, 9.088, 7.368], [-3.153, 3.659, 7.369], [-1.578, 2.71, 7.957], [-1.526, 8.174, 7.978], [1.583, 2.741, 7.965], [-4.712, 8.19, 8.008], [-0.013, 5.463, 8.01], [-3.138, 10.892, 8.047], [-3.132, 5.471, 8.084], [-1.459, 8.22, 9.847], [-1.596, 2.643, 9.826], [1.611, 2.741, 9.841], [-4.707, 8.213, 9.916], [-0.046, 5.485, 9.902], [-3.12, 10.84, 9.989], [-3.141, 5.511, 10.03], [-0.049, 3.606, 10.305], [-3.138, 3.599, 10.405], [-3.065, 8.979, 10.424], [1.57, 0.971, 10.438], [3.162, 3.606, 10.507], [-4.714, 6.457, 10.559], [-1.544, 6.424, 10.621], [-0.141, 3.67, 11.755], [-2.616, 7.844, 12.261], [1.169, 1.423, 12.457], [-3.118, 3.471, 12.431], [3.21, 3.54, 12.718], [-5.168, 7.013, 12.819], [1.017, 3.864, 12.928], [-1.042, 5.489, 12.835], [-2.726, 10.124, 12.862], [-3.232, 5.63, 12.996], [-4.435, 9.339, 14.096], [-0.745, 2.976, 14.042], [-0.221, 7.55, 14.178], [-2.127, 9.034, 14.236], [1.603, 2.726, 14.301], [-2.578, 4.558, 14.374], [-7.033, 8.584, 14.766], [1.367, 4.992, 14.791], [-2.866, 6.843, 14.827], [-5.213, 7.053, 15.948], [3.189, 3.407, 15.926], [-1.002, 5.239, 15.944], [-1.206, 7.513, 16.419], [-5.413, 9.332, 16.39], [-1.719, 2.973, 16.372], [-3.124, 9.04, 16.495], [0.562, 2.676, 16.496], [-3.623, 4.496, 16.542], [-2.859, 6.688, 17.809], [-7.052, 8.491, 17.821], [1.346, 4.851, 17.793], [-0.56, 6.377, 17.925], [-4.754, 8.192, 17.934], [-1.071, 1.822, 17.92], [-5.484, 5.946, 18.384], [2.902, 2.304, 18.383], [-1.268, 4.109, 18.369], [-3.127, 8.921, 19.561], [0.551, 2.523, 19.573], [-3.636, 4.357, 19.546], [-3.842, 6.663, 19.982], [-0.192, 0.294, 20.049], [0.354, 4.823, 19.963], [-5.758, 8.166, 20.158], [2.645, 4.506, 20.132], [-1.546, 6.335, 20.117], [-5.473, 5.791, 21.373], [2.908, 2.16, 21.471], [-1.263, 3.965, 21.372], [-3.154, 5.466, 21.553], [-2.644, 10.002, 21.64], [1.028, 3.648, 21.603], [-3.406, 7.776, 21.978], [0.271, 1.417, 22.073], [0.789, 5.946, 21.962]]}}, {"contact_face": "(100)", "contact_strains_percent": [-0.7, -1.6], "area_angstrom2": 51.4, "formula": "Al24B19Ga24Mo40N51", "electron_barrier_eV": 1.26, "hole_barrier_eV": 2.92, "interface_energy_J_per_m2": 2.26, "rough_electron_barrier_at_the_opposite_face_eV": 2.06, "k_mesh": [6, 4, 1], "largest_force_eV_per_angstrom": 0.09, "relaxation_settled": true, "thickest_mixed_layer_angstrom": 0.0, "contact_atoms": 59, "contact_atoms_over_3.6_angstrom_from_the_semiconductors": 38, "structure_from_the_learned_potential": {"lattice_angstrom": [[4.718, 2.724, 0.0], [-4.718, 8.172, 0.0], [1.668, 1.602, 35.125]], "species": ["Mo", "Mo", "Mo", "Mo", "B", "B", "B", "B", "Mo", "Mo", "Mo", "Mo", "Mo", "Mo", "Mo", "Mo", "N", "N", "N", "Ga", "N", "Ga", "Ga", "Ga", "Ga", "N", "N", "Ga", "N", "N", "N", "Al", "Al", "Al", "Al", "Al", "Al", "N", "N", "N", "N", "N", "N", "Ga", "Ga", "Ga", "Ga", "Ga", "Ga", "N", "N", "N", "N", "N", "N", "Al", "Al", "Al", "Al", "Al", "Al", "N", "N", "N", "N", "N", "N", "Ga", "Ga", "Ga", "Ga", "Ga", "Ga", "N", "N", "N", "N", "N", "N", "Al", "Al", "Al", "Al", "Al", "Al", "N", "N", "N", "N", "N", "N", "Ga", "Ga", "Ga", "Ga", "Ga", "Ga", "N", "N", "N", "N", "N", "N", "Al", "Al", "Al", "Al", "Al", "Al", "N", "N", "N", "N", "N", "N", "B", "B", "B", "Mo", "Mo", "Mo", "Mo", "Mo", "Mo", "Mo", "Mo", "B", "B", "B", "B", "Mo", "Mo", "Mo", "Mo", "Mo", "Mo", "Mo", "Mo", "B", "B", "B", "B", "Mo", "Mo", "Mo", "Mo", "Mo", "Mo", "Mo", "Mo", "B", "B", "B", "B", "Mo", "Mo", "Mo", "Mo"], "cartesian_positions_angstrom": [[-2.8, 7.273, -13.284], [-0.461, 3.177, -13.283], [-0.041, 6.138, -13.138], [2.315, 2.052, -13.181], [0.845, 8.213, -12.296], [-0.192, 9.927, -12.263], [3.125, 4.13, -12.324], [2.169, 5.796, -12.271], [-1.689, 5.213, -11.24], [0.567, 1.122, -11.404], [1.033, 3.966, -11.313], [-1.239, 8.145, -11.233], [2.956, 2.5, -10.606], [0.779, 6.593, -10.53], [-3.573, 6.834, -10.45], [-1.371, 2.613, -10.415], [-0.326, 4.337, -9.884], [-2.794, 8.813, -9.939], [-0.007, 8.208, -9.564], [1.595, 6.358, -7.973], [-1.539, 2.724, -7.33], [-3.134, 9.056, -7.976], [-0.016, 8.976, -7.759], [3.164, 3.641, -8.104], [0.006, 3.732, -7.94], [1.561, 2.736, -7.371], [-4.725, 8.143, -7.338], [-1.612, 6.357, -7.998], [1.622, 8.139, -7.2], [-0.017, 5.516, -7.261], [-1.631, 8.131, -7.217], [1.598, 8.161, -5.328], [-1.596, 8.16, -5.34], [3.157, 5.441, -5.399], [0.001, 5.467, -5.363], [-0.007, 0.002, -5.4], [1.572, 2.73, -5.422], [-0.002, 9.078, -4.825], [-3.164, 9.092, -4.825], [1.588, 6.341, -4.806], [-1.566, 6.356, -4.778], [3.141, 3.628, -4.84], [0.004, 3.635, -4.839], [0.0, 9.08, -2.846], [-3.145, 9.08, -2.846], [1.573, 6.356, -2.846], [-1.573, 6.356, -2.846], [3.145, 3.632, -2.846], [0.0, 3.632, -2.846], [1.573, 8.172, -2.178], [-1.573, 8.172, -2.178], [3.145, 5.448, -2.178], [0.0, 5.448, -2.178], [0.0, 0.0, -2.178], [1.573, 2.724, -2.178], [1.573, 8.172, -0.286], [-1.573, 8.172, -0.286], [3.145, 5.448, -0.286], [0.0, 5.448, -0.286], [0.0, 0.0, -0.286], [1.573, 2.724, -0.286], [0.0, 9.08, 0.286], [-3.145, 9.08, 0.286], [1.573, 6.356, 0.286], [-1.573, 6.356, 0.286], [3.145, 3.632, 0.286], [0.0, 3.632, 0.286], [0.0, 9.08, 2.252], [-3.145, 9.08, 2.252], [1.573, 6.356, 2.252], [-1.573, 6.356, 2.252], [3.145, 3.632, 2.252], [0.0, 3.632, 2.252], [1.573, 8.172, 2.919], [-1.573, 8.172, 2.919], [3.145, 5.448, 2.919], [0.0, 5.448, 2.919], [0.0, 0.0, 2.919], [1.573, 2.724, 2.919], [1.577, 8.172, 4.804], [-1.564, 8.17, 4.809], [3.14, 5.453, 4.801], [-0.002, 5.451, 4.804], [0.004, -0.003, 4.797], [1.57, 2.724, 4.804], [0.013, 9.078, 5.402], [-3.142, 9.073, 5.376], [1.565, 6.36, 5.414], [-1.572, 6.349, 5.414], [3.148, 3.636, 5.37], [-0.01, 3.64, 5.394], [3.146, 3.634, 7.306], [-3.145, 9.062, 7.317], [-0.027, 3.641, 7.338], [0.034, 9.087, 7.356], [-1.567, 6.35, 7.368], [1.559, 6.37, 7.367], [1.562, 2.722, 7.931], [-1.547, 8.176, 7.997], [4.704, 2.737, 8.018], [3.117, 5.442, 8.032], [-0.002, 5.45, 8.098], [-3.12, 5.445, 8.119], [1.568, 2.711, 9.766], [-1.482, 8.257, 9.851], [3.09, 5.38, 9.895], [4.672, 2.746, 9.913], [0.038, 5.411, 9.966], [-3.119, 5.463, 10.024], [-3.114, 9.084, 10.325], [-0.021, 3.544, 10.386], [3.046, 3.586, 10.502], [0.049, 9.132, 10.506], [-1.493, 6.472, 10.6], [1.577, 6.347, 10.693], [-3.158, 8.742, 11.782], [0.116, 3.246, 11.845], [-2.127, 6.937, 11.93], [0.096, 6.765, 12.531], [2.431, 2.785, 12.544], [0.405, 9.672, 12.638], [2.669, 5.658, 12.71], [0.112, 1.424, 13.42], [-1.864, 8.46, 13.581], [-2.277, 5.45, 13.589], [0.469, 4.397, 13.65], [3.686, 2.358, 14.403], [0.319, 8.08, 14.43], [2.718, 4.014, 14.435], [1.28, 6.442, 14.498], [1.562, 2.249, 15.451], [-0.805, 6.351, 15.507], [-1.217, 3.361, 15.366], [-3.55, 7.473, 15.364], [1.233, 4.782, 16.27], [-1.116, 8.894, 16.262], [4.012, 3.658, 16.348], [1.641, 7.76, 16.388], [0.108, 3.016, 17.264], [-2.251, 7.122, 17.273], [-0.863, 4.694, 17.27], [1.506, 0.612, 17.261], [2.728, 5.655, 18.262], [0.38, 9.74, 18.27], [-0.045, 6.778, 18.176], [2.322, 2.69, 18.151], [-2.31, 5.471, 19.071], [0.045, 1.378, 19.043], [0.461, 4.345, 19.162], [-1.896, 8.434, 19.17], [1.279, 6.432, 20.072], [3.645, 2.334, 20.053], [0.318, 8.103, 20.077], [2.668, 4.014, 20.052], [-0.803, 6.343, 21.08], [1.546, 2.241, 21.04], [-3.58, 7.451, 20.977], [-1.239, 3.369, 20.942]]}, "structure_relaxed_in_r2scan": {"lattice_angstrom": [[4.718, 2.724, 0.0], [-4.718, 8.172, 0.0], [1.725, 1.627, 35.198]], "species": ["Mo", "Mo", "Mo", "Mo", "B", "B", "B", "B", "Mo", "Mo", "Mo", "Mo", "Mo", "Mo", "Mo", "Mo", "N", "N", "N", "Ga", "N", "Ga", "Ga", "Ga", "Ga", "N", "N", "Ga", "N", "N", "N", "Al", "Al", "Al", "Al", "Al", "Al", "N", "N", "N", "N", "N", "N", "Ga", "Ga", "Ga", "Ga", "Ga", "Ga", "N", "N", "N", "N", "N", "N", "Al", "Al", "Al", "Al", "Al", "Al", "N", "N", "N", "N", "N", "N", "Ga", "Ga", "Ga", "Ga", "Ga", "Ga", "N", "N", "N", "N", "N", "N", "Al", "Al", "Al", "Al", "Al", "Al", "N", "N", "N", "N", "N", "N", "Ga", "Ga", "Ga", "Ga", "Ga", "Ga", "N", "N", "N", "N", "N", "N", "Al", "Al", "Al", "Al", "Al", "Al", "N", "N", "N", "N", "N", "N", "B", "B", "B", "Mo", "Mo", "Mo", "Mo", "Mo", "Mo", "Mo", "Mo", "B", "B", "B", "B", "Mo", "Mo", "Mo", "Mo", "Mo", "Mo", "Mo", "Mo", "B", "B", "B", "B", "Mo", "Mo", "Mo", "Mo", "Mo", "Mo", "Mo", "Mo", "B", "B", "B", "B", "Mo", "Mo", "Mo", "Mo"], "cartesian_positions_angstrom": [[-2.88, 7.285, -13.305], [-0.528, 3.213, -13.316], [-0.135, 6.154, -13.189], [2.269, 2.044, -13.236], [0.823, 8.154, -12.33], [-0.248, 9.991, -12.283], [3.091, 4.149, -12.356], [2.075, 5.862, -12.291], [-1.717, 5.257, -11.292], [0.534, 1.164, -11.378], [1.006, 3.936, -11.359], [-1.25, 8.187, -11.291], [2.922, 2.53, -10.61], [0.62, 6.52, -10.503], [-3.585, 6.844, -10.493], [-1.381, 2.682, -10.492], [-0.299, 4.526, -9.916], [-2.819, 8.783, -9.946], [0.016, 8.234, -9.594], [1.592, 6.346, -8.031], [-1.535, 2.723, -7.314], [-3.131, 9.072, -7.981], [0.001, 8.985, -7.776], [3.159, 3.652, -8.132], [-0.007, 3.736, -7.973], [1.551, 2.746, -7.36], [-4.716, 8.146, -7.336], [-1.613, 6.357, -7.943], [1.613, 8.125, -7.198], [-0.017, 5.502, -7.238], [-1.618, 8.155, -7.216], [1.596, 8.153, -5.338], [-1.592, 8.164, -5.345], [3.158, 5.442, -5.412], [0.004, 5.461, -5.366], [-0.006, 0.005, -5.415], [1.569, 2.735, -5.433], [0.001, 9.08, -4.81], [-3.16, 9.093, -4.814], [1.588, 6.34, -4.789], [-1.567, 6.358, -4.772], [3.142, 3.627, -4.826], [0.004, 3.634, -4.815], [0.0, 9.08, -2.846], [-3.145, 9.08, -2.846], [1.573, 6.356, -2.846], [-1.573, 6.356, -2.846], [3.145, 3.632, -2.846], [0.0, 3.632, -2.846], [1.573, 8.172, -2.178], [-1.573, 8.172, -2.178], [3.145, 5.448, -2.178], [0.0, 5.448, -2.178], [0.0, 0.0, -2.178], [1.573, 2.724, -2.178], [1.573, 8.172, -0.286], [-1.573, 8.172, -0.286], [3.145, 5.448, -0.286], [0.0, 5.448, -0.286], [0.0, 0.0, -0.286], [1.573, 2.724, -0.286], [0.0, 9.08, 0.286], [-3.145, 9.08, 0.286], [1.573, 6.356, 0.286], [-1.573, 6.356, 0.286], [3.145, 3.632, 0.286], [0.0, 3.632, 0.286], [0.0, 9.08, 2.252], [-3.145, 9.08, 2.252], [1.573, 6.356, 2.252], [-1.573, 6.356, 2.252], [3.145, 3.632, 2.252], [0.0, 3.632, 2.252], [1.573, 8.172, 2.919], [-1.573, 8.172, 2.919], [3.145, 5.448, 2.919], [0.0, 5.448, 2.919], [0.0, 0.0, 2.919], [1.573, 2.724, 2.919], [1.577, 8.167, 4.81], [-1.566, 8.165, 4.813], [3.138, 5.449, 4.807], [-0.002, 5.446, 4.811], [0.002, -0.006, 4.804], [1.568, 2.721, 4.812], [0.012, 9.072, 5.392], [-3.141, 9.069, 5.369], [1.564, 6.355, 5.409], [-1.571, 6.346, 5.406], [3.146, 3.634, 5.365], [-0.012, 3.636, 5.39], [3.14, 3.626, 7.313], [-3.143, 9.05, 7.32], [-0.033, 3.631, 7.348], [0.038, 9.076, 7.354], [-1.563, 6.346, 7.37], [1.564, 6.361, 7.375], [1.555, 2.708, 7.91], [-1.541, 8.171, 7.988], [4.704, 2.723, 7.985], [3.117, 5.43, 8.026], [-0.001, 5.443, 8.079], [-3.115, 5.44, 8.097], [1.564, 2.69, 9.765], [-1.475, 8.259, 9.864], [3.087, 5.356, 9.923], [4.666, 2.729, 9.894], [0.043, 5.405, 9.968], [-3.108, 5.461, 10.028], [-3.129, 9.053, 10.29], [-0.016, 3.544, 10.373], [3.043, 3.546, 10.449], [0.065, 9.13, 10.497], [-1.487, 6.477, 10.599], [1.576, 6.349, 10.662], [-3.157, 8.843, 11.763], [0.083, 3.224, 11.83], [-2.076, 6.938, 11.945], [0.164, 6.794, 12.527], [2.432, 2.877, 12.601], [0.41, 9.708, 12.656], [2.683, 5.746, 12.77], [0.109, 1.468, 13.418], [-1.868, 8.507, 13.578], [-2.302, 5.48, 13.619], [0.49, 4.456, 13.654], [3.687, 2.399, 14.425], [0.287, 8.155, 14.449], [2.711, 4.069, 14.481], [1.266, 6.474, 14.547], [1.573, 2.299, 15.481], [-0.81, 6.416, 15.528], [-1.208, 3.403, 15.388], [-3.553, 7.536, 15.408], [1.228, 4.825, 16.291], [-1.134, 8.935, 16.282], [4.013, 3.705, 16.369], [1.637, 7.834, 16.394], [0.12, 3.04, 17.291], [-2.245, 7.157, 17.319], [-0.876, 4.766, 17.293], [1.49, 0.689, 17.306], [2.738, 5.71, 18.278], [0.381, 9.8, 18.289], [-0.039, 6.829, 18.199], [2.329, 2.749, 18.191], [-2.32, 5.503, 19.109], [0.034, 1.433, 19.103], [0.446, 4.382, 19.173], [-1.911, 8.479, 19.206], [1.293, 6.452, 20.088], [3.659, 2.354, 20.07], [0.297, 8.179, 20.083], [2.652, 4.09, 20.088], [-0.794, 6.386, 21.088], [1.567, 2.298, 21.088], [-3.562, 7.509, 21.032], [-1.241, 3.421, 20.998]]}}], "notes_on_the_results": {"notes": ["in cell 2 the two interfaces together hold much more N than the semiconductor's formula gives, as the search could add and remove atoms; a real contact with less N to draw on could have another barrier", "the search could add or remove atoms at the chemical potentials given, as if from a reservoir, and the interface energy includes what that gained; had the two crystals been their only source, with pure elements left over or the alloy's proportions shifted, the same cells would give 2.66 J/m², or less if those elements reacted in turn"]}, "run_times": ["structure search with the learned potential PET-MAD, 4 runs (130 to 192 atoms): 715 to 1,936 s each on 16 vCPUs (AMD EPYC).", "r²SCAN relaxation in our DFT code, 3 runs (130 to 192 atoms): 378 to 557 s each on 16 vCPUs (AMD EPYC, Intel Xeon).", "r²SCAN single point in our DFT code (130 atoms): 762 s on 16 vCPUs (Intel Xeon).", "r²SCAN single point in our DFT code, 2 runs (158 to 192 atoms): 131 to 206 s each on 16 vCPUs (AMD EPYC)."]}